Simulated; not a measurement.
{"formula": "BaAl4O7", "space_group": "Pmn2_1", "property": "point defect", "of": {"defect": "O vacancy", "site": ["O", "4b", 0.1324, 0.735, 0.8288]}, "method": {"name": "HSE06 supercell at one k-point, with the atoms held where r²SCAN left them after a search in PBEsol, and corrected for its size", "program": "VASP 6.6.1, with our DFT code for the band gap and the permittivities, and pydefect 0.10.1 for the correction", "known_error": "Seven anion vacancies' levels were 0.5 eV from measured ones on average."}, "notes": ["Only the nearest neighbours are listed, so longer bonds may be left out.", "The remaining notes are on the crystal's structure and ground state.", "The gap in r²SCAN is typically 20 to 30% too narrow, by our tests."], "caution": "Some of these results are doubtful; see the notes after them.", "values": {"host_band_gap_eV": 6.06, "stable_charges": [2, 0], "further_charges_may_be_stable": true, "transition_levels": [{"charges": "+2/0", "above_valence_band_eV": 3.89, "below_conduction_band_eV": 2.17}]}, "structure": {"cell": {"a": 12.823, "b": 5.151, "c": 4.902}, "sites": [["Ba", "2a", 0, 0.1774, 0], ["Al", "4b", 0.1188, 0.6794, 0.4802], ["Al", "4b", 0.2495, 0.1781, 0.4708], ["O", "2a", 0, 0.7966, 0.3668], ["O", "4b", 0.1324, 0.735, 0.8288], ["O", "4b", 0.1365, 0.3515, 0.4076], ["O", "4b", 0.2232, 0.8641, 0.3259]], "relaxed_in": "r²SCAN", "starting_structure": "a calculated one from the Alexandria database"}, "ground_state": {"method": "r²SCAN", "program": "our DFT code", "energy_above_hull_meV_per_atom": 38, "magnetic_order": "none"}, "notes_on_the_results": {"notes": ["Charges from +2 to 0 were calculated, in a supercell of 96 atoms whose images lie 10.3 Å apart. There, at one mean-value k-point, away from Γ, VASP relaxed ten defect structures with PBEsol, and then, with r²SCAN, the best at each charge that the defect held. A relaxation stops, often at its first step in the second functional, once it is predicted to gain under 4 meV more in the first or 8 meV in the second, and that gain is counted. One that runs out of steps may have up to 50 meV left. The size correction (after Kumagai and Oba) uses a static permittivity of 9.0 to 12.8 by axis. Of three sites it is on the one that is lowest at a charge of +2, by 0.62 and 1.58 eV in PBEsol. Its other charges were started only there, and on another site its levels may differ. Of the four sites that O has, only three were calculated.", "VASP then ran HSE06 on three of the defect's structures and on the perfect cell, with the atoms held. Those are the states that were stable in r²SCAN or might become so, and the hybrid hasn't tested any other charge. The valence-band top is the perfect cell's highest level, moved by r²SCAN's step from its k-point to the true top, and the gap of 6.1 eV is HSE06's by our DFT code.", "As the Fermi level rises through the gap, the defect's charge goes from +2 to 0. (+2/0) lies 3.89 eV above the valence-band top and 2.17 eV below the conduction-band bottom. It takes more than one electron at once (negative U), and there the charge +1 lies 0.71 eV higher. No negative state was found to be stable in the gap.", "Counting from the valence-band top, the study from r²SCAN's energies, in the same gap, has (+2/0) at 3.87 eV.", "At a charge of +2, one Al atom nearby moves 1.1 Å away from the site, and then has 4 O at 1.70 to 1.90 Å, while one other Al atom moves 0.8 Å away from the site. At a charge of 0, its 2 nearest Al (at first 1.73 Å away) move about 0.15 Å inwards.", "No run was made at a negative charge, since the search stops where PBEsol shows no level of the defect's own for more electrons, so such a state isn't ruled out.", "HSE06 often makes so wide a gap too narrow, by a few tenths of an eV or, in the widest, by over 2 eV, so levels may lie further from one edge or both than is given, and one just inside the true gap may be missed.", "The remaining notes are on the crystal's structure and ground state.", "Another structure of this formula, one built by analogy with a form of SrAl₄O₇, in space group C2/c, lies 21 meV per atom below the crystal."]}, "run_times": {"this_property": ["Our DFT code, r²SCAN single point (24 atoms, 32 k-points): 23 s on 4 vCPUs (AMD EPYC).", "Our DFT code, HSE06 single point (24 atoms, 18 k-points): 61 s on 16 vCPUs (AMD EPYC).", "Our DFT code, r²SCAN single point with band energies (24 atoms, 64 k-points, bands at 4 k-points): 34 s on 4 vCPUs (AMD EPYC).", "Our DFT code, r²SCAN DFPT Γ-point phonons, permittivity and Born charges with their ground state (24 atoms, 32 k-points, further k-points of its own for the field's response): 64 s on 16 vCPUs (AMD EPYC).", "pydefect, finite-size charge corrections, 10 runs: 2 to 4 s each on 4 vCPUs, summing to 27 s.", "Its runs, timed or not, include those on the perfect crystal, and the semilocal search for the defect's structures."]}}